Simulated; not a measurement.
{"step": "SiHBr3* → SiHBr2* + Br*", "face": "HfSi(210)", "about": "Part of a network of reactions for the thermal atomic layer deposition of HfSi on itself. The slab was cut from the crystal at rev-vdW-DF2's lattice (a = 6.878, b = 3.778, c = 5.234 Å), and is 6.0 Å thick, with its lowest 42% of atoms held and Si outermost. In rev-vdW-DF2 it had the lowest surface energy of 39 endings of 9 low-index faces that aren't polar, each in its smallest cell, at chemical potentials midway between those of the film's equilibria with its two neighbouring solids. In rev-vdW-DF2's tests of this slab with Cl, CO and an adatom, a finer k-mesh than the energies' moved an energy of adsorption by up to 0.004 eV (0.2%), a wider cell (where the site was the same) by 0.009 eV (0.5%), and more held layers by 0.07 eV (4.1%), where the percentages are of those energies' mean size.", "method": "Plane-wave PAW DFT in our DFT code. rev-vdW-DF2 made the structures and vibrations, from starts that learned potentials proposed, and r²SCAN+rVV10, optB88-vdW and RPBE are single points on those structures. optB88-vdW is close kin to rev-vdW-DF2, so their agreement shows little, and RPBE has no dispersion, so it binds large fragments too weakly. A star marks what is adsorbed. Each fragment is alone in its cell on a clean face, where a film that grows is crowded and rough. Energies are electronic, with no zero-point energy unless they say so. The slab is Hf24Si24, with its lowest 20 atoms held, in a cell of 1.07 nm² by 22.5 Å, with a dipole correction. Its k-mesh is 2×2 shifted for structures and 3×3 for energies, which are extrapolated from a Gaussian smearing of 0.2 eV. Each energy had a search for lower electronic states. rev-vdW-DF2's also tested for a magnet, and the other methods have spin only where it found one. Wavenumbers are with the slab held still, so by the reduced mass the stretch of a bond to one of its atoms is too low, by up to about half where that atom is much the lighter. Reactants and products are each at their lowest found, and apart, from runs that aren't among those timed here. For a metal complex that any cycle doses, a whole silane, H2, O2, O3 and N2O, that is only among the forms in which it lands from the gas. Free molecules and solids were relaxed in rev-vdW-DF2 too, in cells and meshes of their own, and each method has one cutoff for them and the slab. Atoms count as bonded within 1.22 times the sum of their covalent radii plus 0.1 Å, and hollows of different stacking aren't told apart.", "search": "The learned potential PET-MAD began 18 scans and 40 guesses with the bonds half made, and refined the lowest, which it also tried at 24 other places. Another learned potential climbed from 32 copies of the lowest tops. DFT tried 3 of the lowest paths, and a lower one may exist. Moves between sites and conformers are taken to be faster than the step. One calculator jumped between all these structures, which is the likely cause of any warning on its trajectory's energy.", "known_errors": ["Against 15 barriers of small molecules on Ru, Rh, Ir and NiAl, derived from measurements (three are those of functionals that match molecular beams, one of them RPBE), the mean absolute error was 0.41 eV (46% of the mean size) in rev-vdW-DF2, 0.50 (55%) in r²SCAN+rVV10, 0.35 (39%) in optB88-vdW and 0.16 (18%) in RPBE. On average rev-vdW-DF2 put the 7 from the gas 0.56 eV (77%) too low, the 5 splittings on the surface 0.29 eV (31%) too low and the 3 recombinations 0.28 eV (22%) too high. In rev-vdW-DF2, 29 differences between them of over 0.2 eV (0.87 on average) were 58% off, and 86% had the right sign. So rev-vdW-DF2 missed our pass mark (0.2 eV and 25%, with differences under 50% off and 85% right in sign). RPBE met it. Trends between faces are barely tested. No measured case had a halogen, a precursor or a large ligand, or was on Mo or a silicide.", "A random 162 steps were searched again on PET-MAD alone, about three times as hard and from another seed. In rev-vdW-DF2 its top was over 0.1 eV lower (about 14% of a typical barrier) in 24, and that much higher in 11. Only 10 of the lower ones were converged saddles that lead to the products, and those were at most 0.5 eV lower.", "As a test of the program alone, VASP made r²SCAN+rVV10 single points on the same structures for 1099 steps of smaller fragments without spin. Its barriers differed from our DFT code's by a mean 0.004 eV (0.6% of their mean size), and by at most 0.03."], "outcome": "The top is a saddle that was converged on DFT's forces, with a negative curvature along its mode. DFT relaxations from its two sides gave the structures before and after it. Those could stop at 0.05 eV/Å, so either may be a shelf and no true minimum.", "top_above_the_reactants_eV": {"rev-vdW-DF2": 0.05, "r²SCAN+rVV10": 0.1, "optB88-vdW": 0.02, "RPBE": 0.03, "range": "0.08 eV, of values near zero (0.08 eV without RPBE)"}, "top_above_the_free_molecule_eV": {"rev-vdW-DF2": -2.01, "r²SCAN+rVV10": -1.96, "optB88-vdW": -2.02, "RPBE": -0.74, "range": "1.28 eV, 76% of their mean size (0.06 eV without RPBE)", "signs": "agree"}, "reaction_energy_eV": {"rev-vdW-DF2": -0.95, "r²SCAN+rVV10": -0.95, "optB88-vdW": -1.06, "RPBE": -0.98, "range": "0.11 eV, 11% of their mean size (0.11 eV without RPBE)", "signs": "agree"}, "rates": {"about": "By transition-state theory, at kT/h over the highest in free energy of the top and the two sides, with no tunnelling, diffusion or count of equivalent paths. Where two fragments meet, a constant is per site, and is to be multiplied by both coverages. The adsorbate's atoms vibrate harmonically on a rigid slab, with imaginary modes and those under 50 cm⁻¹ raised to that, which understates the entropy of what is loosely bound.", "°C": [200, 300, 400], "forward": {"rev-vdW-DF2_zero_point_change_to_the_top_eV": 0.02, "rev-vdW-DF2_prefactor_over_the_top_at_300_°C_per_s": "2.0e+12", "log10_rate_constant_per_s": {"rev-vdW-DF2": [11.5, 11.7, 11.8], "r²SCAN+rVV10": [11.0, 11.2, 11.4], "optB88-vdW": [11.9, 12.0, 12.0], "RPBE": [11.7, 11.8, 11.9], "range": [0.9, 0.8, 0.6], "range_without_RPBE": [0.9, 0.8, 0.6]}}, "backward": {"rev-vdW-DF2_zero_point_change_to_the_top_eV": 0.01, "rev-vdW-DF2_prefactor_over_the_top_at_300_°C_per_s": "8.4e+11", "log10_rate_constant_per_s": {"rev-vdW-DF2": [1.2, 3.0, 4.3], "r²SCAN+rVV10": [0.6, 2.6, 4.0], "optB88-vdW": [0.4, 2.4, 3.8], "RPBE": [1.0, 2.9, 4.2], "range": [0.8, 0.6, 0.5], "range_without_RPBE": [0.8, 0.6, 0.5]}}, "from_the_gas": {"about": "Of an ideal gas that is trapped at every collision, and then either leaves or takes this step, on 15 sites a nm².", "collisions_per_site_and_s_at_10_Pa": [4900.0, 4500.0, 4100.0], "log10_chance_per_collision": {"rev-vdW-DF2": [0.0, 0.0, 0.0], "r²SCAN+rVV10": [0.0, 0.0, 0.0], "optB88-vdW": [0.0, 0.0, 0.0], "RPBE": [0.0, 0.0, -0.1], "range": [0.0, 0.0, 0.1], "range_without_RPBE": [0.0, 0.0, 0.0]}}}, "in_rev-vdW-DF2": {"apart": {"SiHBr3*": "Br to 1 Hf (×2); Si to 2 Hf; H to 1 Hf", "Br*": "Br to 1 Hf", "SiHBr2*": "Br to 1 Hf (×2); Si to 1 Hf"}, "along_the_path": {"before": {"eV_against_the_top_on_the_structures_mesh": -0.04, "parting_Si2–Br4_Å": 2.57, "bonded": "Br to 1 Hf (×2); Si to 2 Hf; H to 1 Hf"}, "top": {"eV_against_the_top_on_the_structures_mesh": 0.0, "parting_Si2–Br4_Å": 2.93, "bonded": "Br to 1 Hf (×2); Si to 2 Hf; H to 1 Hf"}, "after": {"eV_against_the_top_on_the_structures_mesh": -0.04, "parting_Si2–Br4_Å": 3.29, "bonded": "Br to 1 Hf (×2); Si to 2 Hf; H to 1 Hf"}}, "at_the_top": {"bonds_to_the_slab_Å": {"Br1–Hf(s)": [2.85], "Si2–Hf(s)": [2.67, 2.92], "H3–Hf(s)": [1.97], "Br4–Hf(s)": [2.64]}, "own_bonds_Å": {"Br1–Si2": 2.47, "Si2–H3": 1.61, "Si2–Br5": 2.25}, "bader_charge_e": -1.13, "bader_charges_e": {"Br1": -0.58, "Si2": 1.24, "H3": -0.64, "Br4": -0.54, "Br5": -0.62}, "work_function_eV": {"clean": 4.4, "with_it": 4.99}, "d_band_centre_of_the_bonded_atoms_when_clean_eV": 1.4, "largest_move_of_a_slab_atom_Å": 0.29, "wavenumbers_cm-1": "22i 35 41 58 78 91 106 124 143 205 239 417 574 1350 1504", "structure_Å": "Br1 0.00 0.00 2.36; Si2 1.96 -1.30 1.62; H3 2.61 0.06 1.06; Br4 1.35 -4.05 2.43; Br5 3.21 -1.18 3.49; Hf(s) -0.59 0.96 -0.25; Hf(s) 2.42 -0.40 -0.85; Hf(s) 1.74 -3.61 -0.14"}}, "doubts": ["Some of these results are doubtful; see the notes after them."], "notes_on_the_results": {"doubts": ["On PET-MAD the molecule broke as it landed in 32 of 112 tries, so it probably also has a faster way to split than this one."]}, "run_times": ["a search for a fragment's poses with the learned potential PET-MAD (53 atoms): 414 s on 16 vCPUs (AMD EPYC).", "a search for a step's saddles with the learned potential PET-MAD (53 atoms): 462 s on 16 vCPUs (Intel Xeon).", "rev-vdW-DF2 search for a saddle and its ends in our DFT code, with the learned potential PET-MAD choosing the steps, 2 runs (53 atoms): 556 to 842 s each on 16 vCPUs (Intel Xeon).", "rev-vdW-DF2 relaxation of a slab in our DFT code (48 atoms): 69 s on 16 vCPUs (Intel Xeon).", "rev-vdW-DF2 single point on a slab in our DFT code, with a search for lower electronic states, 3 runs (48 to 53 atoms): 25 to 489 s each on 16 vCPUs (Intel Xeon).", "r²SCAN+rVV10 single point on a slab in our DFT code, with a search for lower electronic states, 2 runs (48 to 53 atoms): 90 to 184 s each on 16 vCPUs (AMD EPYC, Intel Xeon).", "optB88-vdW single point on a slab in our DFT code, with a search for lower electronic states, 2 runs (48 to 53 atoms): 41 to 50 s each on 16 vCPUs (AMD EPYC, Intel Xeon).", "RPBE single point on a slab in our DFT code, with a search for lower electronic states, 2 runs (48 to 53 atoms): 24 to 48 s each on 16 vCPUs (AMD EPYC).", "searches for saddles and their ends with a learned potential, and not DFT (53 atoms): 28 s on one shared H100.", "rev-vdW-DF2 force constants of an adsorbate by finite differences in our DFT code (53 atoms): 364 s on 16 vCPUs (AMD EPYC)."]}